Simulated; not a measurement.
{"step": "Ir(MeCp)(chd)* → Ir(cyclo[CH2CHCHCHCHCH])(MeCp)* + H*", "covered_by": "NH*, 6 in the cell, or 3.7 a nm²", "abbreviations": {"MeCp": "methylcyclopentadienyl, C6H7", "chd": "1,3-cyclohexadiene, C6H8"}, "face": "Ir(111)", "about": "Part of a network of reactions for the thermal atomic layer deposition of Ir on itself. The slab was cut from the crystal at rev-vdW-DF2's lattice (a = 3.859 Å), and is 11.1 Å thick, with its lowest 67% of atoms held. In rev-vdW-DF2's tests of this slab with Cl, CO and an adatom, a finer k-mesh than the energies' moved an energy of adsorption by up to 0.02 eV (1.0%), a wider cell (where the site was the same) by 0.05 eV (2.3%), and more held layers by 0.06 eV (2.9%), where the percentages are of those energies' mean size.", "method": "Plane-wave PAW DFT in our DFT code. rev-vdW-DF2 made the structures and vibrations, from starts that learned potentials proposed, and r²SCAN+rVV10, optB88-vdW and RPBE are single points on those structures. optB88-vdW is close kin to rev-vdW-DF2, so their agreement shows little. RPBE has no dispersion, so it binds large fragments too weakly, to the slab and to each other. A star marks what is adsorbed. Energies are electronic, with no zero-point energy unless they say so. PET-MAD ran with D3 dispersion. The slab is Ir150, with its lowest 100 atoms held, in a cell of 1.61 nm² by 32.5 Å, with a dipole correction. Its k-mesh is 2×2 shifted for structures and 3×3 shifted for energies, which are extrapolated from a Gaussian smearing of 0.2 eV. Each energy had a search for lower electronic states. rev-vdW-DF2's also tested for a magnet, and the other methods have spin only where it found one. In a bond or a structure the slab's atoms are marked (s) and the layer's (l), and z is from the slab's highest atom under the layer alone. Atoms count as bonded within 1.22 times the sum of their covalent radii plus 0.1 Å, and hollows of different stacking aren't told apart. Wavenumbers are with the slab held still, so by the reduced mass the stretch of a bond to one of its atoms is too low, by up to about half where that atom is much the lighter. The layer is held still too, so the stretch of a heavy atom's bond to one of its light atoms can be several times too low. The layer's copies are spectators, and whatever the equation names is added to them. Every structure has that same count, which stay whole on the slab but are arranged anew, and its energy is taken against the layer alone, as its own search arranged it, which needn't be the lowest way. What is added can squeeze the spectators into the rest of a small cell, which can cost more than on a wide face at this coverage. Only a metal atom that is added, bare or in a complex, may bond to spectators, and not if one of its ligands is their like. Any other bond to one counts as another species, and so as another step. Whether such a layer would form, or last at a process's temperature, isn't tested here. Each reactant and product is at its lowest found, in a cell of its own with the whole layer. But Ir(MeCp)(chd)* was sought by landing the free molecule, so a lower form may lie behind a barrier. A path may pass through such a form, and the values still count from the given one.", "the_layer_alone_in_rev-vdW-DF2": {"copies_by_their_bonds": {"N to 3 Ir": 6}}, "search": "The learned potential PET-MAD began 18 scans and 40 guesses with the bonds half made, tried tops in 64 further arrangements of the spectators, and refined the lowest. DFT tried 3 of its lowest paths, and a lower one may exist. Moves between sites, of the spectators too, are taken to be faster than the step.", "known_errors": ["Against 15 barriers of small molecules on Ru, Rh, Ir and NiAl, derived from measurements (three are those of functionals that match molecular beams, one of them RPBE), the mean absolute error was 0.41 eV (46% of the mean size) in rev-vdW-DF2, 0.50 (55%) in r²SCAN+rVV10, 0.35 (39%) in optB88-vdW and 0.16 (18%) in RPBE. On average rev-vdW-DF2 put the 7 from the gas 0.56 eV (77%) too low, the 5 splittings on the surface 0.29 eV (31%) too low and the 3 recombinations 0.28 eV (22%) too high. In rev-vdW-DF2, 29 differences between them of over 0.2 eV (0.87 on average) were 58% off, and 86% had the right sign. So rev-vdW-DF2 missed our pass mark (0.2 eV and 25%, with differences under 50% off and 85% right in sign). RPBE met it. Trends between faces are barely tested. No measured case had a halogen, a precursor or a large ligand, or was on Mo or a silicide.", "In all 26 whole reactions that were checked against tabulated enthalpies (of metal halides, carbonyls and RuO₄), all four methods put the way from the gaseous precursor to the film too far uphill, by a mean 1.6 to 1.9 eV a molecule (47% to 57% of the mean size). Their spread doesn't show this error, and how it's shared among the steps is unknown.", "That check is of clean faces. Among spectators only two values were checked, water's binding among O on Ru and CO's barrier to burning among O on Rh (with 0.44 of a layer, against the measured 0.5), and the mean absolute error was 0.18 eV (20% of the mean size) in rev-vdW-DF2, 0.33 (37%) in r²SCAN+rVV10, 0.18 (21%) in optB88-vdW and 0.27 (30%) in RPBE. These are too few for a pass.", "A lower arrangement may exist. A fragment that is no step's reactant has seldom had such a start.", "Of 161 random states and tops on covered faces, a search twice as long from another seed found one lower by over 0.1 eV for 29 (18%), by 1.12 eV at most, and only a higher one for 25. It found one for 1 of the 2 that had none.", "In 14 random cases with no spin in the narrower cells, VASP's r²SCAN+rVV10 gave the saddles' heights over their two ends within 0.008 eV of this program's on average (1.0% of their mean size), and 0.04 eV at worst."], "outcome": "The top is a saddle that was converged on DFT's forces, with a negative curvature along its mode. DFT relaxations from its two sides gave the structures before and after it. Those could stop at 0.05 eV/Å, so either may be a shelf and no true minimum.", "top_above_the_reactants_eV": {"covered": {"rev-vdW-DF2": 1.31, "r²SCAN+rVV10": 1.33, "optB88-vdW": 1.47, "RPBE": 1.68, "range": "0.37 eV, 26% of their mean size (0.16 eV without RPBE)"}, "clean": {"rev-vdW-DF2": 0.49, "r²SCAN+rVV10": 0.63, "optB88-vdW": 0.49, "RPBE": 0.03}}, "top_above_the_free_molecule_eV": {"covered": {"rev-vdW-DF2": 0.37, "r²SCAN+rVV10": 0.16, "optB88-vdW": 0.33, "RPBE": 2.04, "range": "1.88 eV, 259% of their mean size (0.21 eV without RPBE)", "signs": "agree"}, "clean": {"rev-vdW-DF2": -0.69, "r²SCAN+rVV10": -0.94, "optB88-vdW": -0.78, "RPBE": 0.57}}, "rise_of_the_top_from_the_clean_face_eV": {"rev-vdW-DF2": 1.06, "r²SCAN+rVV10": 1.09, "optB88-vdW": 1.11, "RPBE": 1.48, "range": "0.42 eV, 35% of their mean size (0.05 eV without RPBE)", "signs": "agree"}, "rates": {"about": "By transition-state theory, at kT/h over the highest in free energy of the top and the two sides, with no tunnelling, diffusion or count of equivalent paths. Where two fragments meet, a constant is per site, and is to be multiplied by both coverages. The adsorbate's atoms vibrate harmonically on a rigid slab, with imaginary modes and those under 50 cm⁻¹ raised to that, which understates the entropy of what is loosely bound. They leave out the layer's own vibrations and the entropy of its arrangements. The products apart have no energy here, so no rise to them is counted.", "°C": [200, 300, 400], "forward": {"rev-vdW-DF2_zero_point_change_to_the_top_eV": -0.23, "rev-vdW-DF2_prefactor_over_the_top_at_300_°C_per_s": "1.6e+12", "log10_rate_constant_per_s": {"rev-vdW-DF2": [0.6, 2.7, 4.2], "r²SCAN+rVV10": [0.4, 2.5, 4.0], "optB88-vdW": [-1.0, 1.4, 3.0], "RPBE": [-3.3, -0.6, 1.4], "range": [3.9, 3.3, 2.8], "range_without_RPBE": [1.6, 1.3, 1.2]}}, "from_the_gas": {"about": "Of an ideal gas that is trapped at every collision, and then either leaves or takes this step, on 15 sites a nm². It assumes a free way to where the path begins, which may be a ready hole in the layer, so the real chance may be orders of magnitude lower.", "collisions_per_site_and_s_at_10_Pa": [4300.0, 3900.0, 3600.0], "log10_chance_per_collision_if_the_way_in_is_free": {"rev-vdW-DF2": [-7.8, -7.3, -6.9], "r²SCAN+rVV10": [-5.5, -5.4, -5.3], "optB88-vdW": [-7.3, -6.9, -6.6], "RPBE": [-25.6, -22.0, -19.4], "range": [20.1, 16.6, 14.1], "range_without_RPBE": [2.3, 1.9, 1.6]}}}, "in_rev-vdW-DF2": {"apart": {"Ir(MeCp)(chd)*": "no bond to the slab"}, "along_the_path": {"before": {"eV_against_the_top_on_the_structures_mesh": -0.8, "parting_C24–H26_Å": 1.13, "bonded": "no bond to the slab"}, "top": {"eV_against_the_top_on_the_structures_mesh": 0.0, "parting_C24–H26_Å": 1.38, "bonded": "C to 1 Ir; H to 1 Ir"}, "after": {"eV_against_the_top_on_the_structures_mesh": -0.58, "parting_C24–H26_Å": 2.52, "bonded": "C to 1 Ir; H to 1 Ir"}}, "at_the_top": {"bonds_to_the_slab_Å": {"C15–Ir(s)": [2.19], "H26–Ir(s)": [1.75]}, "own_bonds_Å": {"Ir1–C6": 2.24, "C2–C6": 1.5, "Ir1–C7": 2.24, "C6–C7": 1.43, "Ir1–C9": 2.21, "C7–C9": 1.44, "Ir1–C11": 2.24, "C9–C11": 1.44, "Ir1–C13": 2.25, "C6–C13": 1.44, "C11–C13": 1.43, "Ir1–C17": 2.17, "C15–C17": 1.5, "Ir1–C19": 2.14, "C17–C19": 1.43, "C19–C21": 1.49, "C21–H22": 1.17, "C21–C24": 1.53, "C24–H26": 1.38, "Ir1–C27": 2.11, "C15–C27": 1.5, "C24–C27": 1.46}, "bader_charge_e": 0.08, "bader_charges_e": {"Ir1": 0.48, "C2": 0.05, "C6": -0.06, "C7": -0.09, "C9": -0.11, "C11": -0.09, "C13": -0.11, "C15": -0.05, "C17": -0.1, "C19": -0.1, "C21": 0.04, "C24": -0.06, "C27": -0.09}, "work_function_eV": {"the_layer_alone": 4.24, "with_it": 3.45}, "wavenumbers_cm-1": "496i 20 26 35 56 75 87 102 154 167 175 204 289 304 312 336 352 374 428 444 511 520 556 564 587 616 634 727 770 789 809 811 820 830 855 858 883 900 902 908 938 943 963 991 1009 1015 1020 1028 1035 1075 1079 1096 1103 1201 1214 1219 1262 1292 1298 1317 1325 1336 1341 1366 1375 1402 1436 1438 1441 1457 2138 2921 2936 2988 2991 3004 3020 3030 3036 3047 3131 3134 3144 3156", "to_the_nearest_spectators_Å": ["H20–H(l) 2.46", "H16–N(l) 3.33", "H23–H(l) 3.47"], "structure_Å": "Ir1 0.00 0.00 4.79; C2 -3.01 0.89 5.89; H3 -3.16 1.62 5.08; H4 -3.45 -0.07 5.57; H5 -3.58 1.24 6.77; C6 -1.56 0.73 6.22; C7 -0.55 1.74 6.08; H8 -0.71 2.74 5.68; C9 0.70 1.19 6.52; H10 1.65 1.71 6.54; C11 0.45 -0.15 6.98; H12 1.19 -0.83 7.40; C13 -0.94 -0.43 6.79; H14 -1.44 -1.36 7.03; C15 -0.56 0.37 2.20; H16 -1.29 1.19 2.26; C17 -1.04 -0.77 3.05; H18 -2.11 -0.97 3.13; C19 -0.09 -1.73 3.54; H20 -0.45 -2.66 3.98; C21 1.28 -1.69 2.97; H22 1.28 -2.11 1.88; H23 1.99 -2.35 3.51; C24 1.75 -0.24 2.94; H25 2.68 0.00 3.48; H26 2.28 -0.11 1.68; C27 0.69 0.76 2.94; H28 1.01 1.81 2.88; Ir(s) -0.37 0.06 0.04; Ir(s) 2.42 0.03 -0.07; H(l) -1.69 -3.87 2.23; N(l) -4.42 0.80 1.19; H(l) 5.13 -3.08 2.25"}}, "notes": ["Ir(MeCp)(chd)* is bound differently on the clean face (C to 1 Ir), so the two faces' values are of unlike states.", "In RPBE the reactant lies above the free molecule at this structure, so barriers and rates from that state mean little there."], "run_times": ["a search for a fragment's layers with the learned potential PET-MAD (200 atoms): 5,851 s on 16 vCPUs (AMD EPYC).", "anneals by molecular dynamics, and relaxations with a learned potential, and not DFT (162 atoms): 202 s on one shared H100.", "relaxations with a learned potential, and not DFT (162 atoms): 1 s on one shared H100.", "rev-vdW-DF2 relaxation of a slab in our DFT code, 5 runs (162 atoms): 219 to 320 s each on 16 vCPUs (AMD EPYC, Intel Xeon).", "a run of our DFT code that needed more memory, 3 runs (162 to 190 atoms): 325 to 429 s each on 16 vCPUs (AMD EPYC).", "rev-vdW-DF2 single point on a slab in our DFT code, with a search for lower electronic states, 2 runs (162 atoms): 862 to 880 s each on 32 vCPUs (AMD EPYC).", "a search for a fragment's poses with the learned potential PET-MAD (178 atoms): 1,003 s on 16 vCPUs (AMD EPYC).", "a search for a step's saddles with the learned potential PET-MAD, 2 runs (178 to 190 atoms): 1,827 to 1,898 s each on 16 vCPUs (AMD EPYC, Intel Xeon).", "a search for a fragment's poses among spectators with the learned potential PET-MAD (190 atoms): 572 s on 16 vCPUs (AMD EPYC).", "rev-vdW-DF2 search for a saddle and its ends in our DFT code, with the learned potential PET-MAD choosing the steps (190 atoms): 7,153 s on 16 vCPUs (Intel Xeon).", "r²SCAN+rVV10 single point on a slab in our DFT code, with a search for lower electronic states, 2 runs (162 to 190 atoms): 1,064 to 2,540 s each on 16 vCPUs (AMD EPYC, Intel Xeon).", "optB88-vdW single point on a slab in our DFT code, with a search for lower electronic states, 2 runs (162 to 190 atoms): 295 to 359 s each on 16 vCPUs (AMD EPYC, Intel Xeon).", "RPBE single point on a slab in our DFT code, with a search for lower electronic states, 2 runs (162 to 190 atoms): 247 to 290 s each on 16 vCPUs (AMD EPYC).", "rev-vdW-DF2 single point on a slab in our DFT code, with a search for lower electronic states (162 atoms): 137 s on 16 vCPUs (AMD EPYC).", "a run of our DFT code that needed more memory (190 atoms): 1,014 s on 32 vCPUs (AMD EPYC).", "rev-vdW-DF2 single point on a slab in our DFT code, with a search for lower electronic states (190 atoms): 3,506 s on 60 vCPUs (Intel Xeon).", "rev-vdW-DF2 force constants of an adsorbate by finite differences in our DFT code, 5 runs (190 atoms): 2,327 to 5,436 s each on 16 vCPUs (AMD EPYC, Intel Xeon)."]}